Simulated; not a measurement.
{"property": "hyperfine couplings of a paramagnetic defect, as ESR and ENDOR would see them", "host": "silicon", "formula": "Si", "defect": "Ga on a site of Si next to a vacancy of Si", "symbol": "Ga_Si–v_Si", "charge": -1, "spin_S": "1", "method": "Every coupling is calculated by DFT, and not measured, in the plane-wave PAW program VASP 6.6.1 (a patched build), with the tensors as in Szász, Hornos, Marsman and Gali (Phys. Rev. B 88, 075202). Each is under its method's name: the screened hybrid HSE06; DD-PBE0, an unscreened hybrid with a share of 1/ε∞ = 0.089 of exact exchange (with ε∞ from HSE06 in our DFT code); the meta-GGA r²SCAN; or the GGA PBEsol. With less exact exchange a trapped carrier tends to spread further. The cell has 216 sites, on r²SCAN's lattice from our DFT code, with the Γ point alone, a cutoff of 280 eV and the PAW files Ga_GW and Si_GW. The starting structure and the spin came from an earlier search over sites, shapes and spins, in r²SCAN and HSE06 in our DFT code. HSE06 relaxed it at that spin, aiming at forces under 0.05 eV/Å. Each method was then made self-consistent at that one structure and spin, from HSE06's orbitals. To show the one k-point's error, which is probably smaller in the hybrids, PBEsol was also run on a 2×2×2 Monkhorst–Pack mesh. It leaves out the frozen core's polarisation at Ga and Si. No quadrupole coupling is given for Ga, as the field gradient there depends too much on the PAW file or on spin–orbit coupling. The calculation is scalar-relativistic, with no spin–orbit coupling, and so has no g shift and no orbital term. It has no vibrations either. Nuclear spins, moments and abundances are from EasySpin's table, after Stone (IAEA INDC(NDS)-0658 and 0650).", "lab_check": "For nuclei other than transition-metal guests' own, the method passed its check against 73 measured couplings of 45 centres: HSE06's median error in a coupling's size was 7%, with 65 within 30%. DD-PBE0's was 7%, r²SCAN's 10% and PBEsol's 19%. HSE06's median error in 16 measured quadrupole couplings' sizes was 8%, and 58 of 71 centres had the point group of their source's model. Signs weren't checked, and many of the measured values were read from abstracts or from others' tables. Another 8 measured centres have no finished calculation.", "known_error": "In tests in HSE06 on a few centres, the largest coupling of the atom with the most spin changed by up to 7% in a cell twice as large (5 centres, in SiC, AlN, Si₃N₄ and HfO₂), by up to 3% with a higher cutoff and finer grids (9 centres), and by under 1% when relaxed further (10). In the first two of those tests, weaker couplings changed by up to 11% and 6%. All of those were at the Γ point. For five more centres in smaller cells of InGaZnO₄, In₂O₃ and ZnO, three of them at a mean-value point, the higher cutoff and finer grids changed none by over 4%. In narrower gaps the spin reaches further, and the errors are larger: for Se⁺ in Si, in PBEsol, 512 sites on a mesh changed the nearest Si's coupling by about 20%, and a weaker one by over a factor of two. Each PAW file was tested on a few small radicals or free ions, against all-electron X2C in PySCF in the same functional, with the coupling's operator by our own code. Each isotope below has VASP's error in a for the worst test with s-like spin, and for the worst with pure p or d spin, whose a comes from polarisation alone, where there was such a test. Those errors are percentages of the all-electron HSE06 value, and a positive one lies on the side away from zero. With p or d spin, much of r²SCAN's and PBEsol's difference from HSE06 in a is this error in the core's treatment, so b and the atoms' spins compare the functionals more fairly. The field gradients weren't tested in that way. Quadrupole couplings of B, Zn, Ga, Ge and In may be somewhat off. Searching 61 defects again, with three times the random moves, found a lower state at 7 of their 183 stable charges (4%).", "definitions": "Couplings are for H = S·A·I, with the state's whole spin S, and include the sign of the isotope's magnetic moment. The isotropic part a is the contact term. The axial part b is half of the dipolar principal value of largest size, so an axial tensor has a + 2b along its axis and a − b across it. At g = 2, 28.0 MHz splits a line by 1 mT. Vzz is the electric field gradient's principal value of largest size, and η is |Vxx − Vyy|/|Vzz|. In the methods other than HSE06, b and Vzz are from the principal values whose axes lie nearest to HSE06's. An atom's spin is the net spin, in electrons, of all the space that is nearer to it than to any other atom, so a vacancy's is shared among its neighbours. The parts by angular momentum are those within its PAW sphere, which misses much of a diffuse orbital and can take in some of a neighbour's. Places are in Å from the defect's middle. They and the axes are in the Cartesian frame of the primitive cell below. A small v is a vacancy.", "notes": ["Another state, with S = 0, was relaxed too, and in HSE06 lies 0.15 eV above this one."], "structure_in_HSE06": {"in_words": "One Ga lies on a 4-fold site of Si, with 3 Si at 2.39 Å. A 4-fold site of Si is empty, 2.41 Å from the Ga.", "atoms_as_element_x_y_z_spin": ["Ga -0.70 0.69 0.70 -0.01", "Si -0.58 -1.93 -1.94 0.39", "Si 1.94 -1.93 0.58 0.39", "Si 1.95 0.58 -1.95 0.39", "Si -2.03 -0.78 2.03 0.01", "Si 0.79 2.02 2.02 0.01", "Si -2.02 2.02 -0.79 0.01"]}, "spin_on_all_atoms_by_element": {"HSE06": {"Ga": -0.01, "Si": 2.01}, "DD-PBE0": {"Ga": 0.0, "Si": 2.0}, "r²SCAN": {"Ga": -0.01, "Si": 2.01}, "PBEsol": {"Ga": 0.01, "Si": 1.99}, "PBEsol on the mesh": {"Ga": 0.01, "Si": 1.99}}, "isotopes": {"⁶⁹Ga": {"I": "3/2", "γ/2π_MHz/T": 10.248, "Q_barn": 0.171, "natural_abundance_percent": 60.108, "tests_on_radicals": {"with s-like spin": {"all_electron_a_in_HSE06_MHz": 1783, "VASP's_error_percent": {"HSE06": 1, "r²SCAN": -4, "PBEsol": 1}}, "with pure p spin": {"all_electron_a_in_HSE06_MHz": -310, "VASP's_error_percent": {"HSE06": 6, "r²SCAN": 39, "PBEsol": 2}}, "VASP's_error_in_b_in_HSE06_percent": 3}}, "²⁹Si": {"I": "1/2", "γ/2π_MHz/T": -8.465, "natural_abundance_percent": 4.6832, "tests_on_radicals": {"with s-like spin": {"all_electron_a_in_HSE06_MHz": -416, "VASP's_error_percent": {"HSE06": 1, "r²SCAN": -5, "PBEsol": 2}}, "with pure p spin": {"all_electron_a_in_HSE06_MHz": -145, "VASP's_error_percent": {"HSE06": 3, "r²SCAN": -15, "PBEsol": 8}}, "VASP's_error_in_b_in_HSE06_percent": -1}}}, "about_the_shells": "No symmetry was imposed on the runs. The approximate point group has those of the crystal's operations that keep the nearby atoms within 0.07 Å (0.2 Å in a flexible network, if its bonds match), and the main spins and their couplings within 15%, in HSE06 or on a mesh if one was run. Spins and tensors are averaged over it, since the supercell and its k-point often have less symmetry than the defect. Where they split like nuclei by more than that, the group found is too low. A shell is the nuclei of one element that lie about as far from the defect's middle and whose principal values match within about 5% of the largest, by symmetry or by chance. Its values are their mean, and its place, neighbours and axis are those of one of them. Only the defect's own atoms, those with the most spin and the most strongly coupled are given, and none that lies nearly as close to the defect's image in the next cell. The values are for one frozen structure, whose spin can be gathered on fewer atoms than ESR finds. A real centre that hops or tunnels between like distortions shows their average, and one on another of the host's sites may differ.", "approximate_point_group": "C3v", "shells": [{"nucleus": "⁶⁹Ga", "count": 1, "role": "the defect's own", "place_Å": "-0.70 0.69 0.70", "from_the_nearest_atom_with_the_most_spin_Å": 3.73, "neighbours": "3 Si at 2.39 Å", "spin_on_each_atom": {"HSE06": -0.013, "DD-PBE0": -0.004, "r²SCAN": -0.011, "PBEsol": 0.007, "PBEsol on the mesh": 0.006}, "spin_in_its_sphere_in_HSE06": {"s": -0.002, "p": -0.012, "d": 0.007}, "isotropic_a_MHz": {"HSE06": -13.7, "r²SCAN": -10.1, "PBEsol": -8.12, "PBEsol on the mesh": -5.92}, "axial_b_MHz": {"HSE06": -3.39, "DD-PBE0": -2.93, "r²SCAN": -3.23, "PBEsol": -2.48, "PBEsol on the mesh": -1.99}, "principal_values_in_HSE06_MHz": [-20.5, -10.3, -10.3], "axis_of_b_in_HSE06": "0.58 -0.58 -0.58"}, {"nucleus": "²⁹Si", "count": 3, "role": "the one with the most spin in HSE06", "place_Å": "-0.58 -1.93 -1.94", "neighbours": "3 Si at 2.37 Å", "spin_on_each_atom": {"HSE06": 0.39, "DD-PBE0": 0.359, "r²SCAN": 0.38, "PBEsol": 0.308, "PBEsol on the mesh": 0.326}, "spin_in_its_sphere_in_HSE06": {"s": 0.051, "p": 0.121}, "isotropic_a_MHz": {"HSE06": -228, "DD-PBE0": -208, "r²SCAN": -235, "PBEsol": -191, "PBEsol on the mesh": -192}, "axial_b_MHz": {"HSE06": -19.2, "DD-PBE0": -17.5, "r²SCAN": -18.6, "PBEsol": -14.4, "PBEsol on the mesh": -15.3}, "principal_values_in_HSE06_MHz": [-266, -209, -208], "axis_of_b_in_HSE06": "0.58 0.58 0.58"}, {"nucleus": "²⁹Si", "count": 6, "place_Å": "-3.37 -4.76 -2.05", "from_the_nearest_atom_with_the_most_spin_Å": 3.97, "neighbours": "4 Si at 2.36 to 2.37 Å", "spin_on_each_atom": {"HSE06": 0.031, "DD-PBE0": 0.031, "r²SCAN": 0.032, "PBEsol": 0.03, "PBEsol on the mesh": 0.033}, "spin_in_its_sphere_in_HSE06": {"s": 0.003, "p": 0.012, "d": 0.001}, "isotropic_a_MHz": {"PBEsol": -9.48, "PBEsol on the mesh": -13.2}, "axial_b_MHz": {"HSE06": -2.03, "DD-PBE0": -2.0, "r²SCAN": -2.02, "PBEsol": -1.81, "PBEsol on the mesh": -1.87}, "principal_values_in_HSE06_MHz": [-16.0, -10.0, -9.73], "axis_of_b_in_HSE06": "0.58 0.58 0.57"}, {"nucleus": "²⁹Si", "count": 3, "place_Å": "-0.66 -4.75 -4.75", "from_the_nearest_atom_with_the_most_spin_Å": 3.98, "neighbours": "4 Si at 2.36 to 2.37 Å", "spin_on_each_atom": {"HSE06": 0.025, "DD-PBE0": 0.025, "r²SCAN": 0.025, "PBEsol": 0.025, "PBEsol on the mesh": 0.026}, "spin_in_its_sphere_in_HSE06": {"s": 0.002, "p": 0.009, "d": 0.001}, "isotropic_a_MHz": {"HSE06": -10.3, "DD-PBE0": -9.99, "r²SCAN": -11.5, "PBEsol": -9.8, "PBEsol on the mesh": -11.1}, "axial_b_MHz": {"HSE06": -1.63, "DD-PBE0": -1.63, "r²SCAN": -1.65, "PBEsol": -1.51, "PBEsol on the mesh": -1.54}, "principal_values_in_HSE06_MHz": [-13.6, -8.82, -8.55], "axis_of_b_in_HSE06": "0.61 0.56 0.56"}, {"nucleus": "²⁹Si", "count": 6, "place_Å": "3.39 -0.71 2.00", "from_the_nearest_atom_with_the_most_spin_Å": 2.37, "neighbours": "4 Si at 2.35 to 2.37 Å", "spin_on_each_atom": {"HSE06": 0.044, "DD-PBE0": 0.045, "r²SCAN": 0.041, "PBEsol": 0.044, "PBEsol on the mesh": 0.045}, "spin_in_its_sphere_in_HSE06": {"s": 0.002, "p": 0.011, "d": 0.003}, "isotropic_a_MHz": {"PBEsol": -6.83, "PBEsol on the mesh": -11.4}, "axial_b_MHz": {"HSE06": -2.2, "DD-PBE0": -2.2, "r²SCAN": -2.11, "PBEsol": -2.15, "PBEsol on the mesh": -1.94}, "principal_values_in_HSE06_MHz": [-13.2, -7.03, -6.22], "axis_of_b_in_HSE06": "0.61 0.49 0.62"}], "zero_field_splitting": {"about": "It's for H = D(Sz² − S(S+1)/3) + E(Sx² − Sy²), and has only the electrons' magnetic dipole interaction, in one spin-polarised determinant. That leaves out spin–orbit coupling, which matters beside heavier atoms, or where two spins share one atom or a diatomic. It isn't corrected for spin contamination, which can change it by tens of per cent. A D or an E under about 150 MHz can be wholly the supercell's, and where E is near D/3, D's sign means little. Unless symmetry makes it zero, a small E beside a large D is rough, and is given only as a bound. It missed its check against 8 measured centres in diamond, SiC and h-BN: HSE06's median error in D's size was 42%, with 6 too large, and PBEsol's was 23%.", "D_MHz": {"HSE06": 787, "DD-PBE0": 693, "r²SCAN": 654, "PBEsol": 562}, "size_of_E_MHz": {"HSE06": 0, "DD-PBE0": 0, "r²SCAN": 0, "PBEsol": 0}, "axis_in_HSE06": "0.58 -0.58 -0.58"}, "agreement_between_methods": {"about": "Each is against HSE06. The overlap is 1 − Σ|s − s′|/Σ(|s| + |s′|) over all atoms, and is 1 where their spins are the same. The counts and the mean are over the shells above that have a principal value of 5 MHz or more in HSE06, and the mean is of the changes' sizes, in the principal value whose axis lies nearest to that of HSE06's largest.", "DD-PBE0": {"overlap_of_the_atoms'_spins": 0.95, "shells_with_the_same_sign_of_a": "5 of 5", "same_strongest_shell": true, "mean_change_in_the_largest_principal_value_percent": 7}, "r²SCAN": {"overlap_of_the_atoms'_spins": 0.97, "shells_with_the_same_sign_of_a": "5 of 5", "same_strongest_shell": true, "mean_change_in_the_largest_principal_value_percent": 8}, "PBEsol": {"overlap_of_the_atoms'_spins": 0.87, "shells_with_the_same_sign_of_a": "5 of 5", "same_strongest_shell": true, "mean_change_in_the_largest_principal_value_percent": 19}}, "host_crystal": {"space_group": "Fd-3m", "primitive_cell_Å": ["0.0000 2.7221 -2.7221", "-2.7221 -2.7221 0.0000", "0.0000 2.7221 2.7221"], "supercell_matrix": [[-3, -6, -3], [-3, 0, 3], [-3, 0, -3]], "nearest_image_Å": 16.3}, "run_times": ["a rough start in PBEsol or PBEsol+U, an HSE06 relaxation, and the couplings in HSE06 and then in the three other methods, and in PBEsol on a mesh, in VASP (215 atoms): 3,316 s on 32 vCPUs (AMD EPYC).", "a rough start in PBEsol or PBEsol+U and an HSE06 relaxation of the other state, in VASP (215 atoms): 2,151 s on 32 vCPUs (AMD EPYC)."]}